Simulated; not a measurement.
{"formula": "CsI2", "space_group": "I4/mmm", "property": "orbital make-up of the electronic states", "method": {"name": "r²SCAN+rVV10, with Löwdin's projections of the states", "program": "our DFT code", "known_error": "In our tests on 61 crystals, our DFT code and VASP agreed within 0.05 eV on a centre and 1 point on a share nine times in ten, but another choice of orbitals often changes a share by 10 to 60% of itself, and typically moves a centre by 0.1 eV, or by 0.3 for an early metal's d and 0.7 for a metal's p."}, "notes": ["Our DFT code projects the states on free atoms' orbitals, made orthogonal by Löwdin's method, and our own script averages over energy, so counts and shares are approximate.", "A shell's centre is the mean energy of the middle 80% of its filled states, over all its element's atoms, and its marks are the means around their 10% and 90% points. Its count includes its share of the bonds, so a formally empty shell has one too.", "Energies are from the valence-band top, and states are counted down to −17 eV. A shell may have gaps between its marks, so its centre is a mean and needn't be a level. Weight in a distant band can pull a mark far out, and the centre too.", "The shares of the highest filled and the lowest empty state are means over any states that are degenerate with them. Those within 0.3 eV can differ, since a flatter band nearby can outweigh that state.", "The rest of the states lies in shells that aren't named, such as most elements' outer s, or in no orbital, as between the atoms. Most metals' empty p shells aren't projected on, so their neighbours' counts and shares take in part of that weight.", "The empty d shell of Cs isn't projected on, so the other atoms' shares take in part of that weight.", "These states are calculated without spin–orbit coupling, which would split Cs 5p and I 5p.", "The remaining notes are on the crystal's structure and ground state.", "The gap of a halide in r²SCAN+rVV10 is typically 25 to 35% too narrow, by our tests.", "With spin–orbit coupling a gap in r²SCAN+rVV10 is usually too narrow, so it needn't be nearer the real one than the gap without."], "structure": {"cell": {"a": 5.073, "c": 24.165}, "sites": [["Cs", "4e", 0, 0, 0.1429], ["I", "4e", 0, 0, 0.3048], ["I", "4e", 0, 0, 0.4401]], "relaxed_in": "r²SCAN+rVV10", "starting_structure": "a calculated one, made by putting other elements into a structure from the Materials Project or the Crystallography Open Database and relaxing it with the learned potential PET-OMat"}, "values": {"filled_shells": {"Cs 5p": {"electrons_per_atom": 6.0, "centre_eV": -7.49, "lower_mark_eV": -7.6, "upper_mark_eV": -7.4}, "I 5p": {"electrons_per_atom": 5.4, "centre_eV": -1.35, "lower_mark_eV": -3.3, "upper_mark_eV": -0.3}}, "shares_within_0.3_eV_of_the_valence_band_top_percent": {"I 5p": 96, "the rest": 4}, "shares_within_0.3_eV_of_the_conduction_band_bottom_percent": {"I 5p": 95, "the rest": 5}, "shares_of_the_highest_filled_state_percent": {"I 5p": 95, "the rest": 5}, "shares_of_the_lowest_empty_state_percent": {"I 5p": 90, "the rest": 10}}, "ground_state": {"method": "r²SCAN+rVV10", "program": "our DFT code", "energy_above_hull_meV_per_atom": 38, "magnetic_order": "none"}, "notes_on_the_results": {"notes": ["The highest energy at which Cs 5p holds most of the states is −7.35 eV, and the next band begins 3.25 eV above that."]}, "run_times": {"this_property": ["Our DFT code, r²SCAN+rVV10 single point with density of states (6 atoms, 5×5×5 k-mesh, 11×11×11 k-mesh for the density of states): 32 s on 16 vCPUs (Intel Xeon)."]}}